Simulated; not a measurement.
{"formula": "HfP2", "space_group": "I4/mcm", "property": "electric field gradients and quadrupole couplings", "method": {"name": "r²SCAN", "program": "dft", "known_error": "In our tests on 74 crystals, 83 quadrupole couplings of various elements lay typically 10% from the measured ones, and within 25% four times in five, though small ones can be far off."}, "notes": ["The gradients are for atoms at rest. Vzz is the tensor's principal value of largest size. A coupling is the size of eQVzz/h, for the isotope's tabulated quadrupole moment Q (Stone, IAEA, INDC(NDS)-0833, 2021).", "Spin–orbit coupling is left out, which can move the gradients at and beside Hf. In our tests it moved some heavy elements' by next to nothing, and Bi's in Bi₂Se₃ by over half."], "caution": "Some of these results are doubtful; see the notes after them.", "values": {"sites": {"Hf": {"Vzz_1e21_V_per_m2": -6.05, "asymmetry": 0.0, "Vzz_axis": "along c", "isotope": "177Hf", "quadrupole_coupling_size_MHz": 493, "highest_NQR_line_MHz": 106}, "P": {"Vzz_1e21_V_per_m2": 6.25, "asymmetry": 0.49}}}, "structure": {"cell": {"a": 5.597, "c": 6.528}, "sites": [["Hf", "4a", 0, 0, 0.25], ["P", "8h", 0.1371, 0.6371, 0]], "relaxed_in": "r²SCAN", "starting_structure": "a calculated one from the Alexandria database"}, "ground_state": {"method": "r²SCAN", "program": "dft", "energy_above_hull_meV_per_atom": 0, "magnetic_order": "none"}, "notes_on_the_results": {"notes": ["At P, a coarser mesh of k-points may change the gradient by up to a quarter, or by 0.04 × 10²¹ V/m² where it is small."]}, "run_times": {"this_property": ["r²SCAN single point with electric field gradients (6 atoms, 16×16×16 k-mesh): 11 s on 16 vCPUs (AMD EPYC).", "r²SCAN single point with electric field gradients (6 atoms, 2,000 k-points): 18 s on 4 vCPUs (AMD EPYC).", "Together these used 4.1 vCPU-minutes."]}}